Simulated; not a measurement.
{"material": "amorphous NdTaO₄ on GaN", "family": "amorphous insulators on GaN and silicon carbide", "design": {"channel": "GaN", "host": "Ta", "guest": "Nd", "share": 0.5, "nitrogen": 0}, "what": "one cell of amorphous NdTaO₄", "formula": "Nd16Ta16O64", "method": "Quenched from the melt with the learned potential PET-MAD, which also gave the vibrations, and relaxed with its cell in r²SCAN (our DFT code). The gap with vibrations is from one snapshot, so its difference from the gap at rest is noisy. A gap is at Γ. It passes over one filled level for every 20 anions, and up to as many empty ones that are spread over fewer than ten atoms. The optical permittivity is from r²SCAN in VASP.", "check_against_measurements": {"summary": "Barriers for holes were compared with 18 photoemission values from three groups, mostly of simple oxides on GaN. A change of insulator within one group's values was 0.63 eV off, against 1.03 eV for predicting no change, but among the metal oxides alone it was hardly better than predicting no change. Barriers for electrons failed the same check (1.6 eV off, no better than no change), and oxynitrides, the interface's own dipole and the other properties are unchecked.", "properties": {"barrier for holes": {"bar": "missed, with an error in a change of 0.63 eV, where 0.5 was allowed and predicting no change gives 1.03", "least_change_taken_as_resolved": "0.65 eV"}}, "failed": {"barrier for electrons": "an error in a change of 1.63 eV, against a bar of 0.50 and 1.60 for predicting no change"}}, "known_limit": "Against 12 measured cases on GaN and SiC, ten of this method's conduction edges were within about 0.8 eV, as often high as low. MgO's was about 3 eV too low, and that of an oxide of Al and Ti 1.5 eV too high. So a change in the barrier for electrons between insulators was no better than predicting none. Where our DFT code holds a lanthanide's 4f shell in the core, it uses pslibrary's PAW files with an added f projector. That projector was set by agreement with VASP, so a repeat in VASP isn't wholly independent.", "caveats": ["The learned potential treated Nd as La. DFT has Nd with its 4f shell in the core, so the edges leave out any 4f levels.", "By our own rule, a cell is partly crystallised if its cations' strongest Bragg peak is over half a perfect crystal's. Glassy ones have 0.15 to 0.4 of it, and some lie between.", "The hybrid's gaps of these glasses can miss those of real films by about 2 eV either way. Silica's is 9.9 eV against a measured 8.9 (Afanas'ev and Stesmans, 2000), and MgO's barriers on GaN are 2.3 eV for holes and 0.1 for electrons, against a measured 1.2 and 2.8 (Supardan and colleagues, 2019)."], "quench_ps": 14.7, "partly_crystallised": false, "density_g_cm3": 7.286, "optical_permittivity_zz": 4.089, "gap_ev": {"r2scan": 4.353, "hse06": 5.447, "dielectric_dependent_pbe0": 6.163, "dielectric_dependent_pbe0_with_vibrations": 5.823}, "cations": {"Nd": {"anions_around": 7.5, "median_bond_angstrom": 2.477}, "Ta": {"anions_around": 5.375, "median_bond_angstrom": 1.944}}, "largest_force_left_ev_angstrom": 0.042, "structure_from_learned_potential": {"lattice_angstrom": [[11.319, 0.0, 0.0], [0.0, 11.319, 0.0], [0.0, 0.0, 11.319]], "sites_fractional": [["Nd", 0.6283, 0.6346, 0.4478], ["O", 0.9335, 0.0862, 0.0575], ["Nd", 0.8562, 0.1083, 0.6539], ["O", 0.0935, 0.2887, 0.8169], ["O", 0.59, 0.4586, 0.5729], ["O", 0.0708, 0.8538, 0.8365], ["Nd", 0.5819, 0.2654, 0.4693], ["Nd", 0.5548, 0.4879, 0.0045], ["Ta", 0.0623, 0.3843, 0.6926], ["Nd", 0.092, 0.8567, 0.3561], ["Ta", 0.3597, 0.7467, 0.5779], ["Ta", 0.297, 0.211, 0.5697], ["Ta", 0.0881, 0.0361, 0.09], ["O", 0.4883, 0.8449, 0.1293], ["O", 0.9645, 0.7396, 0.4901], ["O", 0.7703, 0.5311, 0.0997], ["O", 0.8808, 0.2995, 0.2033], ["O", 0.1098, 0.0785, 0.2486], ["Nd", 0.7449, 0.7557, 0.1256], ["O", 0.8941, 0.418, 0.3809], ["O", 0.5997, 0.9744, 0.3628], ["O", 0.5182, 0.6885, 0.6355], ["O", 0.4407, 0.7766, 0.4048], ["O", 0.8787, 0.69, 0.7789], ["O", 0.6508, 0.4291, 0.3474], ["O", 0.853, 0.9175, 0.73], ["Nd", 0.2235, 0.4813, 0.4032], ["O", 0.8202, 0.8815, 0.275], ["O", 0.3968, 0.6295, 0.0749], ["Ta", 0.7368, 0.4463, 0.6679], ["O", 0.4139, 0.2331, 0.0783], ["O", 0.4287, 0.9062, 0.5929], ["O", 0.9358, 0.9952, 0.4575], ["O", 0.0867, 0.5304, 0.7826], ["O", 0.1838, 0.1649, 0.4618], ["Nd", 0.2794, 0.2469, 0.9015], ["O", 0.3304, 0.5847, 0.538], ["O", 0.4445, 0.1194, 0.8558], ["O", 0.0628, 0.4893, 0.0659], ["O", 0.6913, 0.097, 0.0898], ["Ta", 0.9416, 0.5862, 0.4281], ["O", 0.2887, 0.7984, 0.9624], ["O", 0.5907, 0.6819, 0.9532], ["O", 0.8077, 0.6095, 0.3128], ["Nd", 0.6449, 0.8425, 0.7316], ["O", 0.0524, 0.5156, 0.5427], ["O", 0.6463, 0.2507, 0.921], ["Nd", 0.425, 0.4876, 0.6963], ["O", 0.3616, 0.319, 0.4328], ["O", 0.4641, 0.2703, 0.6696], ["Ta", 0.8079, 0.1859, 0.9919], ["O", 0.9373, 0.7156, 0.0063], ["O", 0.5215, 0.1816, 0.2809], ["O", 0.138, 0.2319, 0.0661], ["O", 0.2547, 0.7494, 0.2401], ["O", 0.6706, 0.4983, 0.8071], ["O", 0.2085, 0.8038, 0.5151], ["Nd", 0.975, 0.207, 0.3917], ["O", 0.4814, 0.8791, 0.8535], ["O", 0.4093, 0.4159, 0.8838], ["O", 0.9041, 0.3243, 0.9884], ["O", 0.1148, 0.3369, 0.2725], ["Ta", 0.779, 0.4443, 0.25], ["O", 0.2868, 0.7341, 0.7255], ["Ta", 0.4554, 0.7798, 0.9857], ["Ta", 0.4506, 0.9564, 0.4256], ["Ta", 0.568, 0.2036, 0.1293], ["O", 0.2312, 0.3642, 0.6279], ["Nd", 0.2821, 0.9398, 0.8073], ["O", 0.2549, 0.1265, 0.7055], ["O", 0.5869, 0.6711, 0.2449], ["Nd", 0.1502, 0.6966, 0.0669], ["O", 0.7578, 0.1288, 0.4488], ["Nd", 0.298, 0.1878, 0.274], ["Nd", 0.0758, 0.7033, 0.6687], ["O", 0.7172, 0.8435, 0.5205], ["O", 0.6533, 0.3425, 0.1391], ["Ta", 0.5682, 0.1866, 0.7787], ["O", 0.7614, 0.8642, 0.9447], ["O", 0.2111, 0.0416, 0.9792], ["O", 0.4267, 0.1116, 0.499], ["O", 0.9898, 0.2636, 0.5869], ["O", 0.6359, 0.0572, 0.7066], ["O", 0.8911, 0.4166, 0.7331], ["Ta", 0.9045, 0.8274, 0.8658], ["O", 0.0603, 0.613, 0.3152], ["O", 0.7985, 0.562, 0.5583], ["O", 0.8339, 0.1249, 0.8513], ["Ta", 0.7723, 0.9547, 0.4122], ["Ta", 0.0318, 0.3416, 0.1244], ["Nd", 0.8983, 0.5282, 0.917], ["O", 0.0713, 0.879, 0.1306], ["O", 0.7053, 0.2774, 0.6619], ["O", 0.3317, 0.986, 0.3195], ["O", 0.388, 0.5423, 0.2977], ["Ta", 0.4149, 0.6904, 0.239]]}, "structure_after_r2scan": {"lattice_angstrom": [[10.791, -0.204, 0.204], [-0.204, 11.438, 0.287], [0.204, 0.287, 11.514]], "sites_fractional": [["Nd", 0.6271, 0.6337, 0.4418], ["O", 0.9221, 0.0761, 0.0613], ["Nd", 0.8482, 0.0936, 0.6508], ["O", 0.0955, 0.2923, 0.8172], ["O", 0.5849, 0.4547, 0.5592], ["O", 0.0649, 0.8596, 0.7948], ["Nd", 0.5839, 0.2726, 0.4639], ["Nd", 0.534, 0.4918, 0.9851], ["Ta", 0.0564, 0.3805, 0.6902], ["Nd", 0.1104, 0.8903, 0.368], ["Ta", 0.3587, 0.7482, 0.5842], ["Ta", 0.291, 0.2056, 0.572], ["Ta", 0.0772, 0.0284, 0.1004], ["O", 0.4767, 0.8475, 0.1216], ["O", 0.9882, 0.7299, 0.4674], ["O", 0.7913, 0.5449, 0.0994], ["O", 0.8842, 0.3087, 0.2114], ["O", 0.1019, 0.0773, 0.2541], ["Nd", 0.7916, 0.7602, 0.1425], ["O", 0.8764, 0.4128, 0.389], ["O", 0.604, 0.989, 0.3591], ["O", 0.5166, 0.6751, 0.6278], ["O", 0.4465, 0.7898, 0.4139], ["O", 0.8766, 0.6754, 0.7825], ["O", 0.6336, 0.4338, 0.3278], ["O", 0.8262, 0.901, 0.7323], ["Nd", 0.2404, 0.4775, 0.4112], ["O", 0.8399, 0.8945, 0.2828], ["O", 0.3986, 0.6269, 0.1015], ["Ta", 0.7302, 0.4451, 0.663], ["O", 0.4049, 0.2325, 0.0803], ["O", 0.4501, 0.9038, 0.6022], ["O", 0.9397, 0.0015, 0.4737], ["O", 0.0936, 0.5271, 0.7686], ["O", 0.1755, 0.1585, 0.4657], ["Nd", 0.2727, 0.2334, 0.9044], ["O", 0.2914, 0.5949, 0.5602], ["O", 0.4356, 0.1166, 0.8554], ["O", 0.0849, 0.4847, 0.0604], ["O", 0.6861, 0.1076, 0.0822], ["Ta", 0.9513, 0.5756, 0.4215], ["O", 0.2709, 0.7829, 0.9675], ["O", 0.5566, 0.6782, 0.9108], ["O", 0.8163, 0.6089, 0.3101], ["Nd", 0.6216, 0.8334, 0.7239], ["O", 0.0518, 0.5031, 0.5384], ["O", 0.6599, 0.2426, 0.8975], ["Nd", 0.4169, 0.4798, 0.6906], ["O", 0.3646, 0.3158, 0.4267], ["O", 0.456, 0.2693, 0.6661], ["Ta", 0.8154, 0.1815, 0.9715], ["O", 0.9691, 0.7107, 0.9933], ["O", 0.5242, 0.1936, 0.2809], ["O", 0.1373, 0.2216, 0.072], ["O", 0.2586, 0.7587, 0.2625], ["O", 0.6332, 0.4849, 0.7893], ["O", 0.2162, 0.8319, 0.5287], ["Nd", 0.9714, 0.2169, 0.4003], ["O", 0.4734, 0.8906, 0.8592], ["O", 0.3876, 0.4125, 0.88], ["O", 0.9123, 0.3195, 0.9934], ["O", 0.1307, 0.3344, 0.2724], ["Ta", 0.7789, 0.4498, 0.2437], ["O", 0.2849, 0.7443, 0.7325], ["Ta", 0.443, 0.7803, 0.983], ["Ta", 0.4533, 0.9624, 0.4354], ["Ta", 0.567, 0.2139, 0.1272], ["O", 0.2314, 0.3609, 0.615], ["Nd", 0.2699, 0.9366, 0.8076], ["O", 0.241, 0.1205, 0.708], ["O", 0.6088, 0.7136, 0.2519], ["Nd", 0.147, 0.6849, 0.1086], ["O", 0.7624, 0.1348, 0.4488], ["Nd", 0.2961, 0.1899, 0.2806], ["Nd", 0.0753, 0.697, 0.6559], ["O", 0.7118, 0.8418, 0.516], ["O", 0.6483, 0.3595, 0.1164], ["Ta", 0.5668, 0.1835, 0.769], ["O", 0.7759, 0.8518, 0.9652], ["O", 0.1939, 0.0302, 0.9764], ["O", 0.4284, 0.1129, 0.5072], ["O", 0.9811, 0.2612, 0.5935], ["O", 0.6333, 0.054, 0.7062], ["O", 0.8822, 0.4174, 0.7424], ["Ta", 0.9034, 0.8149, 0.8573], ["O", 0.0759, 0.575, 0.3026], ["O", 0.8017, 0.5663, 0.5558], ["O", 0.8716, 0.1224, 0.8404], ["Ta", 0.7764, 0.9595, 0.4129], ["Ta", 0.0424, 0.3392, 0.1292], ["Nd", 0.9275, 0.523, 0.9172], ["O", 0.0602, 0.8705, 0.1518], ["O", 0.7059, 0.277, 0.6487], ["O", 0.3244, 0.9916, 0.3359], ["O", 0.419, 0.573, 0.3411], ["Ta", 0.4276, 0.7122, 0.2464]]}, "run_times": ["r²SCAN and HSE06 on the channel's crystal in our DFT code (4 atoms): 11 s on 16 vCPUs (Intel Xeon).", "melt, quench and vibrations of the glass with PET-MAD, 6 runs (96 atoms): 1,132 to 1,671 s each on 4 vCPUs (AMD EPYC, Intel Xeon).", "r²SCAN relaxation of the glass in our DFT code, 6 runs (96 atoms): 250 to 911 s each on 16 vCPUs (AMD EPYC, Intel Xeon).", "levels of the glass in our DFT code, once with HSE06 and twice with dielectric-dependent PBE0, 6 runs (96 atoms): 304 to 389 s each on 16 vCPUs (Intel Xeon).", "melt and quench of the insulator on the channel with PET-MAD, 10 runs (279 atoms): 977 to 1,792 s each on 16 vCPUs (AMD EPYC).", "r²SCAN relaxation of the stack in our DFT code, 10 runs (369 atoms): 523 to 951 s each on 16 vCPUs (AMD EPYC, Intel Xeon)."]}